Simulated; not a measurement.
{"formula": "CrNi5", "space_group": "P-62m", "property": "plasma frequency and Fermi velocity", "method": {"name": "r²SCAN", "program": "The DFT code and BoltzTraP2 26.3.1", "known_error": "In our tests on 28 metals, its plasma frequencies missed the measured ones by 13% in the median and were mostly too high, most of all in the magnets Fe and FeSn, at 1.7 and 2.6 times the measured."}, "notes": ["BoltzTraP2 interpolated the bands from 576 irreducible k-points. The sums over the Fermi surface are at 300 K, without spin–orbit coupling. The plasma frequency is Drude's, unscreened. All electrons are taken to have one mean free path λ, which isn't calculated. Correlations that make electrons heavier are left out.", "These are the figures of the magnetic order that is given, and can change much with that order.", "The remaining notes are on the crystal's structure and ground state.", "r²SCAN puts the magnetic metals Cr, Fe and Co too low in energy beside many of their compounds, so one that has been made can seem unstable, most of all where that element is among its competing phases.", "r²SCAN can give a metal moments that are too large, or that the real one lacks, and can choose the wrong order."], "caution": "The crystal's structure or ground state is in some doubt; see the notes after the results.", "values": {"plasma_frequency_eV": 3.15, "rms_fermi_velocity_1e5_m_per_s": 2.24, "resistivity_times_mean_free_path_1e-16_ohm_m2": 12.7, "lowest_plasma_frequency_eV": 2.82, "highest_plasma_frequency_eV": 3.3, "resistivity_times_mean_free_path_along_best_axis_1e-16_ohm_m2": 11.6, "resistivity_times_mean_free_path_along_worst_axis_1e-16_ohm_m2": 13.3, "spin_polarisation_of_current_percent": -2}, "structure": {"cell": {"a": 4.306, "c": 4.073}, "sites": [["Cr", "1a", 0, 0, 0], ["Ni", "2c", "1/3", "2/3", 0], ["Ni", "3g", 0.3444, 0, 0.5]], "relaxed_in": "r²SCAN", "starting_structure": "a calculated one from the Alexandria database"}, "ground_state": {"method": "r²SCAN", "program": "dft", "energy_above_hull_meV_per_atom": 63, "magnetic_order": "ferromagnetic"}, "notes_on_the_results": {"notes": ["The plasma frequency is 3.30 eV in the ab plane and 2.82 along c, with a root mean square of 3.15.", "The resistivity times λ is 13.3 × 10⁻¹⁶ Ω m² in the ab plane and 11.6 along c, with a harmonic mean of 12.7.", "The mean plasma frequency is 2.20 eV for the majority spin and 2.25 eV for the minority spin, which add in squares. In these sums the two spins have 0.15 and 0.67 states per eV and atom, with root-mean-square velocities of 3.65 and 1.77 × 10⁵ m/s. With one relaxation time, the current's spin polarisation is 2%, in favour of the minority spin.", "The remaining notes are on the crystal's structure and ground state.", "Another structure of this formula, one from Alexandria in space group Cmmm, lies 34 meV per atom below the crystal."]}, "run_times": {"this_property": ["r²SCAN single point with band energies (6 atoms, 12×12×12 k-mesh, bands at 112 k-points, spin-polarised): 48 s on 4 vCPUs (AMD EPYC).", "r²SCAN single point with band energies, 4 runs (6 atoms, 12×12×12 k-mesh, spin-polarised): from 22 s (bands at 243 k-points) to 35 s (bands at 576 k-points) on 16 vCPUs (AMD EPYC), summing to 1.7 min.", "BoltzTraP2, band interpolation and Boltzmann transport, 3 runs (6 atoms): from 7 s (15 bands, 112 irreducible k-points) to 13 s (17 bands, 576 irreducible k-points) on 4 vCPUs, summing to 29 s.", "Together these used 32 vCPU-minutes."]}}